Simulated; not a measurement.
{"formula": "EuPt4Hg", "space_group": "F-43m", "property": "magnetic ground state among collinear orders", "method": {"name": "r²SCAN", "program": "dft", "known_error": "On compounds whose moments are Eu's in our tests, it told rightly whether a magnet has a net moment or is an antiferromagnet in 40 of 65, gave a net moment to 25 of the 51 antiferromagnets, and gave moments to all 6 that have no magnetic order. Its competing phases and elements may have used any of our builds. Put on one zero, their energies agreed within 0.13 meV per atom in nine of ten, but about one magnetic run in fifty ended in another state."}, "notes": ["The moments are spins alone, and a site's is that within a sphere whose radius is about 0.4 of its atom's shortest bond.", "The values with spin–orbit coupling rest on a further run, with no atom moved and the spins started along c. All the others leave it out.", "r²SCAN puts Eu's filled 4f levels too high, which narrows the gap of a compound of divalent Eu or closes it, and its volume can be 5% too small. It also binds trivalent Eu too weakly, by about 0.6 eV for each Eu atom beyond its usual error, in our test against measurement.", "r²SCAN can choose the wrong magnetic order in a metal."], "caution": "Some of these results are doubtful; see the notes after them.", "structure": {"cell": {"a": 7.632}, "sites": [["Eu", "4a", 0, 0, 0], ["Pt", "16e", 0.6245, 0.6245, 0.6245], ["Hg", "4c", 0.25, 0.25, 0.25]], "relaxed_in": "r²SCAN", "starting_structure": "a calculated one from the Open Quantum Materials Database"}, "values": {"magnetic_order": "antiferromagnetic", "kind_of_order_is_decided_in_this_method": true, "net_moment_μB_per_formula_unit": 0.0, "site_moments_μB": {"Eu": [6.6, -6.6]}, "with_spin_orbit": {"sizes_of_spin_moments_μB": {"Eu": 6.56}}, "without_it_on_the_same_k_points": {"sizes_of_spin_moments_μB": {"Eu": 6.6}}, "list_of_orders": [{"order": "the ground state's order (spins opposed in half of the Eu–Eu pairs at 5.40 Å)", "energy_meV_per_magnetic_atom": -22}, {"order": "spins opposed in 2/3 of the Eu–Eu pairs at 5.40 Å", "energy_meV_per_magnetic_atom": -9.9}, {"order": "parallel spins", "energy_meV_per_magnetic_atom": 0}]}, "ground_state": {"method": "r²SCAN", "program": "dft", "energy_above_hull_meV_per_atom": 0}, "notes_on_the_results": {"notes": ["By their coarse meshes of k-points, the list's energies can be several meV off.", "Spins are opposed in half of the Eu–Eu pairs at 5.40 Å and in all at 7.63 Å. The spins form alternating (111) layers, 4.4 Å apart.", "This is the lowest state found from three collinear starts. The list's distances and energies, per Eu, are from rougher runs with fewer k-points, on the structure relaxed from parallel spins. With the full k-points, and relaxed only where that promised a gain, this state lies 8.3 meV per Eu below parallel spins. Relaxing this order promised next to no gain, so its structure is the one to which the parallel start relaxed.", "Spin–orbit coupling takes the ground state's density of states at the Fermi level from 0.87 to 1.05 per eV per atom. So large a change may come from a sharp peak, and is then unreliable."]}}